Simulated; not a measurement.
{"formula": "Zn3GaCr8S16", "space_group": "R3m", "property": "band gap", "method": {"name": "HSE06, without phonons or spin–orbit coupling", "program": "dft", "known_error": "In our tests HSE06 left no gap in two magnets that are measured to have one of about 1 eV or more."}, "notes": ["The calculation keeps the crystal's symmetry, so it could miss a gap that needs orbitals or charges to order, or atoms to pair.", "The remaining notes are on the crystal's structure and ground state.", "Without a U, r²SCAN can turn an insulating sulfide or selenide with moments into a metal, as r²SCAN did GaV₄S₈ in our tests, though most such metals had no gap in HSE06 either.", "r²SCAN can give a metal moments that are too large, or that the real one lacks, and can choose the wrong order."], "values": {"band_gap_eV": 0.0}, "structure": {"cell": {"a": 7.074, "c": 34.644}, "sites": [["Zn", "3a", 0, 0, 0], ["Zn", "3a", 0, 0, 0.125], ["Zn", "3a", 0, 0, 0.4999], ["Ga", "3a", 0, 0, 0.6248], ["Cr", "3a", 0, 0, 0.3135], ["Cr", "3a", 0, 0, 0.8121], ["Cr", "9b", 0.1654, 0.8346, 0.8954], ["Cr", "9b", 0.1659, 0.8341, 0.3959], ["S", "3a", 0, 0, 0.1924], ["S", "3a", 0, 0, 0.4327], ["S", "3a", 0, 0, 0.6917], ["S", "3a", 0, 0, 0.9327], ["S", "9b", 0.154, 0.846, 0.769], ["S", "9b", 0.1544, 0.8456, 0.2695], ["S", "9b", 0.1791, 0.8209, 0.0225], ["S", "9b", 0.1793, 0.8207, 0.5222]], "relaxed_in": "r²SCAN", "starting_structure": "a guess, made by putting other elements into another crystal's structure, and relaxing or resizing it with learned potentials"}, "ground_state": {"method": "r²SCAN", "program": "dft", "energy_above_hull_meV_per_atom": 8, "band_gap_eV": 0.0, "magnetic_order": "ferromagnetic"}, "notes_on_the_results": {"notes": ["It isn't counted as a half-metal in HSE06: the majority spin has a gap of 2.15 eV, but the Fermi level lies at or beyond its upper edge.", "The remaining notes are on the crystal's structure and ground state.", "The ground state's Fermi level lies about 1.0 eV above a gap of about 0.6 eV, with 1 electron between them for every 28 atoms."]}, "run_times": {"this_property": ["HSE06 single point with band energies, 2 runs (28 atoms, 32 k-points, bands at 5 k-points, spin-polarised): 7.4 to 9.7 min each on 32 vCPUs (AMD EPYC).", "PBEsol+U single point, 6 runs (28 atoms, 4 k-points, spin-polarised): 12 to 42 s each on 4 vCPUs (AMD EPYC), summing to 2.8 min.", "PBEsol+U search for the lowest filling of the orbitals (28 atoms, 4 k-points, spin-polarised, light settings): 91 s on 4 vCPUs (AMD EPYC).", "Together these used 9.4 vCPU-hours."]}}